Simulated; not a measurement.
{"formula": "LiVHP3O10", "space_group": "P2/c", "property": "magnetic ground state among collinear orders", "method": {"name": "r²SCAN+U (U = 1 eV on V)", "program": "dft", "known_error": "On oxides and halides with a U in our tests, it told rightly whether a magnet has a net moment or is an antiferromagnet in 158 of 184, missed measured ordered moments by 0.3 μB on average, and gave an order to 10 of 11 that really have none. Its competing phases and elements may have used any of our builds. Put on one zero, their energies agreed within 0.13 meV per atom in nine of ten, but about one magnetic run in fifty ended in another state."}, "notes": ["The moments are spins alone, and a site's is that within a sphere whose radius is about 0.4 of its atom's shortest bond.", "In our tests on oxides, the gap in r²SCAN with a U missed measured ones by 0.5 eV on average, and was about as often too wide as too narrow."], "caution": "Some of these results are doubtful; see the notes after them.", "values": {"magnetic_order": "ferromagnetic", "kind_of_order_is_decided_in_this_method": false, "net_moment_μB_per_formula_unit": 2.0, "magnetisation_T": 0.11, "site_moments_μB": {"V": 1.55}, "list_of_orders": [{"order": "parallel spins", "energy_meV_per_magnetic_atom": 0}, {"order": "spins opposed in none of the V–V pairs at 5.06 Å, none at 5.87 Å and all at 7.28 Å", "energy_meV_per_magnetic_atom": 0.0}, {"order": "spins opposed in none of the V–V pairs at 5.06 Å, half at 5.87 Å and half at 7.28 Å", "energy_meV_per_magnetic_atom": 0.1}, {"order": "spins opposed in all of the V–V pairs at 5.06 Å, none at 5.87 Å and all at 7.28 Å", "energy_meV_per_magnetic_atom": 0.2}]}, "structure": {"cell": {"a": 8.646, "b": 5.063, "c": 11.745, "beta": 123.61}, "sites": [["Li", "2e", 0, 0.2411, 0.25], ["V", "2b", 0.5, 0.5, 0], ["H", "2a", 0, 0, 0], ["P", "2f", 0.5, 0.7501, 0.25], ["P", "4g", 0.2521, 0.0099, 0.9837], ["O", "4g", 0.0447, 0.0428, 0.4204], ["O", "4g", 0.288, 0.2988, 0.976], ["O", "4g", 0.3196, 0.1792, 0.4206], ["O", "4g", 0.3473, 0.0535, 0.6431], ["O", "4g", 0.4175, 0.4062, 0.8118]], "relaxed_in": "r²SCAN+U (U = 1 eV on V)", "starting_structure": "a calculated one from the Alexandria database"}, "ground_state": {"method": "r²SCAN+U", "program": "dft", "energy_above_hull_meV_per_atom": 46}, "notes_on_the_results": {"notes": ["By their coarse meshes of k-points, the list's energies can be several meV off.", "The lowest orders that were compared lie within 1 meV per magnetic atom of each other, so in this method the crystal would order only below about 10 K, if at all, unless other pairs of spins couple more strongly.", "The magnetic order is undecided, since the lowest states are too close to rank with confidence. One of them has opposed spins and no net moment, and the values are for another.", "This is the lowest state found from 11 collinear starts. The list's distances and energies, per V, are from rougher runs with fewer k-points, on the structure relaxed from parallel spins. With the full k-points, and relaxed only where that promised a gain, the best other state lies within 0.1 meV per V of it. In the rougher runs, an opposed order at +0.3 meV per V has a gap in r²SCAN+U that is 0.19 eV wider than parallel spins'. The list leaves out further states, from +0.2 up.", "The electrons with a U may settle in several states, and this is the lowest that a search found in this cell."]}}